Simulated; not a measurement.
{"formula": "YSc5Pt6", "space_group": "Cmmm", "property": "relaxed structure and formation energy", "method": {"name": "r²SCAN", "program": "our DFT code", "known_error": "On alloys and other crystals with few anions or none in our tests, it missed measured formation enthalpies by 0.05 eV per atom and volumes by 1.5% on average. Its competing phases and elements may have used any of our builds. Put on one zero, their energies agreed within 0.13 meV per atom in nine of ten, but about one magnetic run in fifty ended in another state."}, "notes": ["A learned potential took the relaxation's first steps, and DFT finished it. No distortion of lower symmetry was looked for, except any that an order of spins or orbitals brings, so the crystal may be unstable against one.", "The values with spin–orbit coupling rest on a further run, with no atom moved. All the others leave it out. In our tests on six compounds, our DFT code and VASP differed by 0.01 eV per atom on average in the coupling's effect on the formation energy.", "The hull is built from a list of measured and predicted phases of these elements, in the same method. Most of those were relaxed by a learned potential and then loosely by DFT, which in a few left the potential's cell as it was.", "In our tests the cohesive energies of 22 transition metals missed by 0.4 eV per atom on average, and a compound carries its elements' errors in proportion.", "The states at the Fermi level are averaged over about 0.1 eV.", "A label such as Sc1 counts that element's sites, in the structure's order.", "The formation energy is relative to hcp Y (ferromagnetic in r²SCAN, unlike the real metal; the moments lower that metal by about 40 meV per Y atom), hcp Sc (ferromagnetic in r²SCAN, unlike the real metal; the moments lower that metal by about 40 meV per Sc atom) and fcc Pt.", "Our list of phases has no other structure of this formula, so none was compared."], "values": {"formation_energy_eV_per_atom": -1.285, "energy_above_hull_meV_per_atom": 42, "cohesive_energy_eV_per_atom": 6.15, "band_gap_eV": 0.0, "states_at_fermi_level_per_eV_per_atom": 0.54, "unenhanced_sommerfeld_coefficient_mJ_per_K2_per_mol_of_atoms": 1.28, "density_g_per_cm3": 11.22, "volume_Å3_per_atom": 18.31, "magnetic_order": "none", "formation_energy_with_spin_orbit_eV_per_atom": -1.257, "band_gap_with_spin_orbit_eV": 0.0, "states_at_fermi_level_with_spin_orbit_per_eV_per_atom": 0.55, "dimensions_of_bonding": 3, "is_polar": false, "nearest_neighbours_Å": {"Sc–Pt": 2.8, "Y–Pt": 2.94}, "neighbours": {"Y": "8 Pt (4 at 2.94 and 4 at 2.97 Å) and 6 Sc (2 at 3.32 and 4 at 3.34 Å)", "Sc1": "8 Pt (4 at 2.81 and 4 at 2.94 Å), 4 Sc at 3.32 Å and 2 Y at 3.32 Å", "Sc2": "8 Pt (2 at 2.80, 4 at 2.89 and 2 at 2.97 Å), 4 Sc (2 at 3.29 and 2 at 3.32 Å) and 2 Y at 3.34 Å", "Sc3": "8 Pt (2 at 2.80, 2 at 2.81 and 4 at 2.86 Å) and 6 Sc (4 at 3.32 and 2 at 3.33 Å)", "Pt1": "6 Sc (4 at 2.81 and 2 at 2.97 Å), 2 Y at 2.94 Å and 5 Pt (1 at 3.09 and 4 at 3.39 Å)", "Pt2": "7 Sc at 2.80 to 2.94 Å, 1 Y at 2.97 Å and 6 Pt at 3.19 to 3.39 Å"}, "lowest_mixture_of_other_formulas": [{"formula": "ScPt", "space_group": "Cmcm", "share_of_atoms": 0.667, "formation_energy_eV_per_atom": -1.32, "structure_is_from": "OQMD"}, {"formula": "YScPt2", "space_group": "Cmcm", "share_of_atoms": 0.333, "formation_energy_eV_per_atom": -1.342, "structure_is_from": "our own calculations"}], "energy_above_that_mixture_meV_per_atom": 42}, "structure": {"cell": {"a": 4.684, "b": 14.135, "c": 6.636}, "sites": [["Y", "2a", 0, 0, 0], ["Sc", "2d", 0, 0, 0.5], ["Sc", "4i", 0, 0.3317, 0], ["Sc", "4j", 0, 0.3339, 0.5], ["Pt", "4l", 0, 0.5, 0.267], ["Pt", "8n", 0, 0.1732, 0.2539]], "relaxed_in": "r²SCAN", "before_relaxation": {"source": "a calculated one from the Alexandria database", "space_group": "Cmmm", "cell": {"a": 4.757, "b": 14.314, "c": 6.546}, "sites": [["Y", "2a", 0, 0, 0], ["Sc", "2d", 0, 0, 0.5], ["Sc", "4i", 0, 0.3321, 0], ["Sc", "4j", 0, 0.3343, 0.5], ["Pt", "4l", 0, 0.5, 0.2646], ["Pt", "8n", 0, 0.1734, 0.2541]]}}, "notes_on_the_results": {"notes": ["The ScPt in the mixture lies 15 meV per atom below a measured form, which is in space group Pm-3m (COD 1523662).", "No lower state came from starting with parallel or opposed spins."]}, "run_times": {"relaxation_and_ground_state": ["The learned potential PET-MAD, first guess at the structure, which DFT may not use (12 atoms): 15 s on 4 vCPUs (AMD EPYC).", "Our DFT code, r²SCAN single point, 10 runs (12 atoms): from 13 s (144 k-points, light settings) to 33 s (144 k-points, spin-polarised, light settings) on 4 vCPUs, summing to 3.9 min.", "Our DFT code, r²SCAN single point (12 atoms, 432 k-points): 10 s on 16 vCPUs (AMD EPYC).", "Our DFT code, r²SCAN relaxation, 2 runs (12 atoms, 6 steps): 14 s (200 k-points) and 24 s (432 k-points) on 16 vCPUs (AMD EPYC).", "Our DFT code, r²SCAN single point with band energies (12 atoms, 192 k-points, bands at 188 k-points): 18 s on 16 vCPUs (AMD EPYC).", "Our DFT code, r²SCAN single point with density of states (12 atoms, 72 k-points, 576-point k-mesh for the density of states): 12 s on 16 vCPUs (AMD EPYC).", "Our DFT code, r²SCAN+SOC single point with density of states (12 atoms, 72 k-points, 576-point k-mesh for the density of states): 36 s on 16 vCPUs (AMD EPYC).", "Together these used 47 vCPU-minutes."]}}